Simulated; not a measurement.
{"formula": "VCo3Pt12", "space_group": "P4/mmm", "property": "relaxed structure and formation energy", "method": {"name": "r²SCAN", "program": "our DFT code", "known_error": "On magnetic metals in our tests, it missed measured formation enthalpies by 0.08 eV per atom and volumes by 2% on average. Its competing phases and elements may have used any of our builds. Put on one zero, their energies agreed within 0.13 meV per atom in nine of ten, but about one magnetic run in fifty ended in another state."}, "notes": ["A learned potential took the relaxation's first steps, and DFT finished it. No distortion of lower symmetry was looked for, except any that an order of spins or orbitals brings, so the crystal may be unstable against one.", "The values with spin–orbit coupling rest on a further run, with no atom moved and the spins started along c. All the others leave it out. In our tests on six compounds, our DFT code and VASP differed by 0.01 eV per atom on average in the coupling's effect on the formation energy.", "The hull is built from a list of measured and predicted phases of these elements, in the same method. Most of those were relaxed by a learned potential and then loosely by DFT, which in a few left the potential's cell as it was.", "In our tests the cohesive energies of 22 transition metals missed by 0.4 eV per atom on average, and a compound carries its elements' errors in proportion.", "The states at the Fermi level are averaged over about 0.1 eV.", "A label such as Co1 counts that element's sites, in the structure's order.", "The formation energy is relative to bcc V, ferromagnetic fcc Co (lower in r²SCAN than its usual form) and fcc Pt.", "Our list of phases has no other structure of this formula, so none was compared.", "r²SCAN puts the magnetic metals Cr, Fe and Co too low in energy beside many of their compounds, so one that has been made can seem unstable, most of all where that element is among its competing phases. In our tests, the formation energies of CoSb, Co₂P, Zr₂Co, HfCo₂, FeGe, FeSi and Cr₃Si lay about 0.1 to 0.2 eV per atom above measured ones, but those of Pt's alloys with Cr or Fe (CrPt₃, FePt, FePt₃ and Fe₃Pt) lay about as far below.", "r²SCAN can give a metal moments that are too large, or that the real one lacks, and can choose the wrong order."], "caution": "Some of these results are doubtful; see the notes after them.", "structure": {"cell": {"a": 3.876, "c": 15.507}, "sites": [["V", "1a", 0, 0, 0], ["Co", "1b", 0, 0, 0.5], ["Co", "2g", 0, 0, 0.2525], ["Pt", "1c", 0.5, 0.5, 0], ["Pt", "1d", 0.5, 0.5, 0.5], ["Pt", "2h", 0.5, 0.5, 0.2501], ["Pt", "4i", 0, 0.5, 0.1244], ["Pt", "4i", 0, 0.5, 0.3752]], "relaxed_in": "r²SCAN", "before_relaxation": {"source": "a calculated one from the Alexandria database", "space_group": "P4/mmm", "cell": {"a": 3.895, "c": 15.563}, "sites": [["V", "1a", 0, 0, 0], ["Co", "1b", 0, 0, 0.5], ["Co", "2g", 0, 0, 0.2544], ["Pt", "1c", 0.5, 0.5, 0], ["Pt", "1d", 0.5, 0.5, 0.5], ["Pt", "2h", 0.5, 0.5, 0.25], ["Pt", "4i", 0, 0.5, 0.124], ["Pt", "4i", 0, 0.5, 0.3752]]}}, "values": {"formation_energy_eV_per_atom": -0.234, "energy_above_hull_meV_per_atom": 4, "cohesive_energy_eV_per_atom": 5.67, "band_gap_eV": 0.0, "states_at_fermi_level_per_eV_per_atom": 0.91, "unenhanced_sommerfeld_coefficient_mJ_per_K2_per_mol_of_atoms": 2.14, "density_g_per_cm3": 18.31, "volume_Å3_per_atom": 14.56, "magnetic_order": "ferromagnetic", "kind_of_order_is_decided_in_this_method": false, "net_moment_μB_per_formula_unit": 10.52, "formation_energy_with_spin_orbit_eV_per_atom": -0.22, "band_gap_with_spin_orbit_eV": 0.0, "states_at_fermi_level_with_spin_orbit_per_eV_per_atom": 0.9, "dimensions_of_bonding": 3, "is_polar": false, "nearest_neighbours_Å": {"Co–Pt": 2.72, "Pt–Pt": 2.73, "V–Pt": 2.73}, "neighbours": {"V": "12 Pt (8 at 2.73 and 4 at 2.74 Å) [cuboctahedron]", "Co1 and Co2": "12 Pt at 2.72 to 2.78 Å [cuboctahedron]", "Pt1": "8 Pt at 2.73 Å and 4 V at 2.74 Å [cuboctahedron]", "Pt2, Pt3 and Pt5": "8 Pt at 2.74 to 2.75 Å and 4 Co at 2.72 to 2.74 Å [cuboctahedron]", "Pt4": "2 V at 2.73 Å, 8 Pt (2 at 2.73, 4 at 2.74 and 2 at 2.75 Å) and 2 Co at 2.78 Å [cuboctahedron]"}, "shortest_distances_of_other_pairs_Å": {"Co–Co": 3.84, "V–V": 3.88, "V–Co": 3.92}, "lowest_mixture_of_other_formulas": [{"formula": "CoPt2", "space_group": "I4/mmm", "share_of_atoms": 0.562, "formation_energy_eV_per_atom": -0.152, "structure_is_from": "Alexandria"}, {"formula": "VPt5", "space_group": "Cmmm", "share_of_atoms": 0.25, "formation_energy_eV_per_atom": -0.39, "structure_is_from": "Alexandria"}, {"formula": "VPt8", "space_group": "I4/mmm", "share_of_atoms": 0.188, "formation_energy_eV_per_atom": -0.294, "structure_is_from": "the Materials Project"}], "energy_above_that_mixture_meV_per_atom": 4}, "notes_on_the_results": {"notes": ["Another state ties with parallel spins, which are shown by convention.", "The magnetic order is undecided, since the lowest states are too close to rank with confidence."]}, "run_times": {"relaxation_and_ground_state": ["The learned potential PET-OMat, first guess at the structure, which DFT may not use (16 atoms): 12 s on 4 vCPUs (AMD EPYC).", "Our DFT code, r²SCAN single point, 3 runs (16 atoms): from 23 s (243 k-points, light settings) to 87 s (200 k-points, spin-polarised, light settings) on 4 vCPUs (Intel Xeon), summing to 2.3 min.", "Our DFT code, r²SCAN single point, 19 runs (spin-polarised): from 10 s (16 atoms, 243 k-points, light settings) to 3.4 min (32 atoms, 432 k-points) on 16 vCPUs, summing to 17 min.", "Our DFT code, r²SCAN relaxation, 2 runs (spin-polarised): 23 s (16 atoms, 196 k-points, 5 steps) and 63 s (32 atoms, 80 k-points, 4 steps) on 16 vCPUs (Intel Xeon).", "Our DFT code, r²SCAN single point with band energies (16 atoms, 864 k-points, bands at 111 k-points, spin-polarised): 97 s on 16 vCPUs (Intel Xeon).", "Our DFT code, r²SCAN single point with density of states (16 atoms, 98 k-points, 784-point k-mesh for the density of states, spin-polarised): 29 s on 16 vCPUs (Intel Xeon).", "Our DFT code, r²SCAN+SOC single point with density of states (16 atoms, 98 k-points, 784-point k-mesh for the density of states): 2.0 min on 16 vCPUs (Intel Xeon).", "Together these used 6.1 vCPU-hours."]}}